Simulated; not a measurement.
{"formula": "Sr2GaTaO6", "space_group": "C2/m", "property": "relaxed structure and formation energy", "method": {"name": "r²SCAN", "program": "dft", "known_error": "On oxides and halides in our tests, it missed measured formation enthalpies by 0.07 eV per atom and volumes by 1% on average. Its competing phases and elements may have used any of our builds. Put on one zero, their energies agreed within 0.13 meV per atom in nine of ten, but about one magnetic run in fifty ended in another state."}, "notes": ["A learned potential took the relaxation's first steps, and DFT finished it. No distortion of lower symmetry was looked for, except any that an order of spins or orbitals brings, so the crystal may be unstable against one.", "The values with spin–orbit coupling rest on a further run, with no atom moved. All the others leave it out.", "The hull is built from a list of measured and predicted phases of these elements, in the same method. Most of those were relaxed by a learned potential and then loosely by DFT, which in a few left the potential's cell as it was.", "In our tests the cohesive energies of 22 transition metals missed by 0.4 eV per atom on average, and a compound carries its elements' errors in proportion.", "A label such as O1 counts that element's sites, in the structure's order.", "In a wide-gap oxide of Ti, V, Nb, Ta, Mo or W, the gap in r²SCAN is typically 0 to 15% below the measured edge of absorption, by our tests."], "structure": {"cell": {"a": 9.651, "b": 5.574, "c": 5.592, "beta": 125.39}, "sites": [["Sr", "4i", 0.2503, 0, 0.7515], ["Ga", "2a", 0, 0, 0], ["Ta", "2d", 0, 0.5, 0.5], ["O", "4i", 0.25, 0, 0.2885], ["O", "8j", 0.0197, 0.25, 0.7695]], "relaxed_in": "r²SCAN", "before_relaxation": {"source": "a calculated one from the Alexandria database", "space_group": "C2/m", "cell": {"a": 9.755, "b": 5.633, "c": 5.655, "beta": 125.41}, "sites": [["Sr", "4i", 0.2504, 0, 0.7524], ["Ga", "2a", 0, 0, 0], ["Ta", "2d", 0, 0.5, 0.5], ["O", "4i", 0.2507, 0, 0.2961], ["O", "8j", 0.0235, 0.2505, 0.7726]]}}, "values": {"formation_energy_eV_per_atom": -3.051, "energy_above_hull_meV_per_atom": 0, "cohesive_energy_eV_per_atom": 6.19, "band_gap_eV": 4.6, "gap_is_direct": true, "least_direct_gap_eV": 4.6, "density_g_per_cm3": 7.07, "volume_Å3_per_atom": 12.26, "magnetic_order": "none", "formation_energy_with_spin_orbit_eV_per_atom": -3.05, "band_gap_with_spin_orbit_eV": 4.51, "least_direct_gap_with_spin_orbit_eV": 4.51, "dimensions_of_bonding": 3, "is_polar": false, "nearest_neighbours_Å": {"Ga–O": 1.98, "Ta–O": 1.98, "Sr–O": 2.59}, "neighbours": {"Sr": "12 O at 2.59 to 3.00 Å [SrO₁₂ cuboctahedron]", "Ga": "6 O at 1.98 Å [GaO₆ octahedron]", "Ta": "6 O at 1.98 Å [TaO₆ octahedron]", "O1": "1 Ta at 1.98 Å, 1 Ga at 1.98 Å (Ta–O–Ga 167°) and 4 Sr (1 at 2.59, 2 at 2.80 and 1 at 3.00 Å)", "O2": "1 Ta at 1.98 Å, 1 Ga at 1.98 Å (Ta–O–Ga 171°) and 4 Sr (1 at 2.67, 1 at 2.68 and 2 at 2.90 Å)"}, "shortest_distances_of_other_pairs_Å": {"Sr–Ga": 3.41, "Sr–Ta": 3.41, "Sr–Sr": 3.93, "Ga–Ta": 3.93}, "lowest_mixture_of_other_formulas": [{"formula": "Sr5Ta4O15", "space_group": "P-3c1", "share_of_atoms": 0.6, "formation_energy_eV_per_atom": -3.329, "structure_is_from": "the Materials Project"}, {"formula": "Sr3Ga4O9", "space_group": "P-1", "share_of_atoms": 0.4, "formation_energy_eV_per_atom": -2.548, "structure_is_from": "the Materials Project"}], "energy_above_that_mixture_meV_per_atom": -35}, "measured": ["Measured at 298 K, in space group I4/m: a = 5.575 Å and c = 7.895 Å (Barnes et al., Acta Crystallographica B, 2006; COD 2100516). The relaxed volume is 0.1% smaller. The relaxed crystal is less symmetric than the measured one: its cell's shape differs by strains of up to 0.3%, and its atoms are displaced by up to 0.15 Å.", "Measured on Sr2TaGaO6 (I4/m): volume 12.27 Å³/atom (298 K, diffraction)."], "notes_on_the_results": {"notes": ["Through its 12 O, Sr shares faces with 6 Sr, 4 Ga and 4 Ta, and corners with 12 Sr. Through its 6 O, Ga shares faces with 8 Sr, and corners with 6 Ta. Through its 6 O, Ta shares faces with 8 Sr, and corners with 6 Ga.", "The formation energy is relative to fcc Sr (ferromagnetic in r²SCAN, unlike the real metal; the moments lower that metal by about 8 meV per Sr atom), α-Ga, bcc Ta and O₂ molecules.", "Another structure of this formula, a measured one (COD 2100516) in space group I4/m, is level with the crystal, and has nearly the same volume.", "No moments survive from a start with parallel spins.", "The band gap is direct, at Γ."]}, "run_times": {"relaxation_and_ground_state": ["The learned potential PET-MAD, first guess at the structure, which DFT may not use (10 atoms): 11 s on 4 vCPUs (AMD EPYC).", "r²SCAN single point, 3 runs (10 atoms): from 7 s (48 k-points) to 16 s (300 k-points) on 4 vCPUs (AMD EPYC), summing to 34 s.", "r²SCAN relaxation (10 atoms, 4×4×4 k-mesh, 6 steps): 12 s on 4 vCPUs (AMD EPYC).", "r²SCAN single point with band energies, 2 runs (10 atoms, 4×4×4 k-mesh): 9 s (bands at 33 k-points) and 17 s (bands at 142 k-points) on 4 vCPUs (AMD EPYC).", "r²SCAN+SOC single point with band energies (10 atoms, 48 k-points, bands at 11 k-points): 15 s on 4 vCPUs (AMD EPYC).", "Together these used 6.5 vCPU-minutes."]}}